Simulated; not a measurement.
{"formula": "CaSeF6", "space_group": "R-3", "property": "Seebeck coefficient against doping and temperature", "of": {"carriers": "electrons"}, "method": {"name": "Boltzmann equation at a constant relaxation time, on r²SCAN's bands with spin–orbit coupling", "program": "The DFT code and BoltzTraP2 26.3.1", "known_error": "In our only tests with gaps over 1 eV in r²SCAN, on three oxides and TiCoSb, whose gaps reach 2.2 eV, it fell short of all 14 measured coefficients, typically by a third."}, "notes": ["BoltzTraP2 interpolated the bands from 80 k-points that symmetry leaves distinct, and misses further points near the edges by about 1 meV.", "Each mass is that of one parabolic band with as many electrons and the same conductivity or Seebeck coefficient.", "The values without an axis are for grains of all orientations side by side.", "While one sign of carrier conducts, the coefficient depends on how the relaxation time changes with energy, and not on its length. The second set of values has scattering in proportion to the density of states, which in doped crystals missed measurements by more, nearly always falling short, and sometimes had the wrong sign.", "Doping only moves the Fermi level in the static crystal's bands, which is crude at 10²¹ per cm³. Phonon drag and polarons are left out, and whether the crystal can be so doped or so heated isn't calculated.", "The remaining notes are on the crystal's structure and ground state.", "The gap of a halide in r²SCAN is typically 25 to 35% too narrow, by our tests."], "caution": "Some of these results are doubtful; see the notes after them.", "values": {"net_doping_per_cm3": [1e+18, 1e+19, 1e+20, 1e+21], "seebeck_coefficient_microvolt_per_K": {"300 K": [-718, -520, -325, -150], "600 K": [-797, -599, -401, -205], "900 K": [-824, -626, -427, -228]}, "seebeck_coefficient_with_scattering_by_density_of_states_microvolt_per_K": {"300 K": [-639, -441, -246, -75], "600 K": [-740, -542, -345, -155], "900 K": [-790, -591, -393, -198]}, "seebeck_coefficient_by_axis_microvolt_per_K": {"a": {"300 K": [-718, -520, -325, -150], "600 K": [-797, -598, -400, -204], "900 K": [-824, -625, -427, -227]}, "c": {"300 K": [-719, -521, -326, -151], "600 K": [-798, -600, -402, -206], "900 K": [-825, -627, -428, -229]}}, "conductivity_over_relaxation_time_1e18_per_ohm_m_s": {"300 K": [0.0085, 0.085, 0.84, 7.1], "600 K": [0.0053, 0.053, 0.53, 4.8], "900 K": [0.0038, 0.038, 0.38, 3.5]}, "conductivity_over_relaxation_time_by_axis_1e18_per_ohm_m_s": {"a": {"300 K": [0.008, 0.08, 0.79, 6.7], "600 K": [0.005, 0.05, 0.49, 4.5], "900 K": [0.0035, 0.035, 0.35, 3.3]}, "c": {"300 K": [0.0096, 0.096, 0.94, 8.0], "600 K": [0.006, 0.06, 0.6, 5.4], "900 K": [0.0043, 0.043, 0.43, 4.0]}}, "fermi_level_above_the_conduction_band_bottom_eV": {"300 K": [-0.15, -0.09, -0.03, 0.04], "600 K": [-0.38, -0.25, -0.14, -0.01], "900 K": [-0.61, -0.44, -0.26, -0.07]}, "conductivity_mass_in_electron_masses": {"300 K": [3.3, 3.3, 3.4, 3.9], "600 K": [5.3, 5.3, 5.3, 5.9], "900 K": [7.4, 7.5, 7.5, 8.1]}, "seebeck_mass_in_electron_masses": {"300 K": [5.7, 5.7, 5.8, 6.1], "600 K": [5.3, 5.3, 5.2, 5.0], "900 K": [4.3, 4.3, 4.3, 4.1]}, "highest_power_factor_over_relaxation_time_1e10_W_per_m_K2_s": {"300 K": 16, "600 K": 20, "900 K": 18}, "doping_at_that_power_factor_per_cm3": {"300 K": 9e+20, "600 K": 1e+21, "900 K": 1e+21}, "seebeck_coefficient_at_that_power_factor_microvolt_per_K": {"300 K": -156, "600 K": -205, "900 K": -228}, "gap_of_these_bands_eV": 4.84}, "structure": {"cell": {"a": 5.38, "c": 14.779}, "sites": [["Ca", "3a", 0, 0, 0], ["Se", "3b", 0, 0, 0.5], ["F", "18f", 0.03, 0.385, 0.2432]], "relaxed_in": "r²SCAN", "starting_structure": "a calculated one, made by putting other elements into a structure from the Materials Project or the Crystallography Open Database and relaxing it with the learned potential PET-OMat"}, "ground_state": {"method": "r²SCAN", "program": "dft", "energy_above_hull_meV_per_atom": 114, "magnetic_order": "none"}, "notes_on_the_results": {"notes": ["The bands have a gap of 4.84 eV, against a gap of 4.96 eV without spin–orbit coupling.", "Within 0.3 eV of their bottom, the conduction bands have minima at the zone-boundary point k = (0.5, 0, 0.5) (3 valleys) and at the zone-boundary point k = (0, 0, 1.5) (one valley, 0.07 eV higher). Here k is in the reciprocal axes of the conventional cell. Valleys with a barrier of under 15 meV between them count as one.", "The highest power factor is sought among the dopings of 10¹⁷ to 10²¹ per cm³ that give the coefficient the carriers' own sign, and leave the Fermi level within 0.5 eV of the gap. At 600 and 900 K it is still rising at one of those limits."]}, "run_times": {"this_property": ["r²SCAN+SOC single point with band energies, 2 runs (8 atoms, 98 k-points): 9 s (bands at 48 k-points) and 14 s (bands at 60 k-points) on 16 vCPUs (Intel Xeon).", "BoltzTraP2, band interpolation and Boltzmann transport (8 atoms, 4 bands, 80 irreducible k-points): 6 s on 4 vCPUs (AMD EPYC).", "BoltzTraP2, band interpolation and search for valleys (8 atoms, 4 bands, 80 irreducible k-points): 3 s on 4 vCPUs (AMD EPYC).", "Together these used 6.7 vCPU-minutes."]}}